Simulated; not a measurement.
{"formula": "Gd2Hf2O7", "space_group": "C2/m", "property": "lattice thermal conductivity", "of": {"temperature_K": 600}, "method": {"name": "the phonons' Boltzmann equation with three-phonon, four-phonon and isotope scattering but none by spins, and wave-like tunnelling between branches, on forces from r²SCAN", "program": "The DFT code, phono3py 4.13 and FourPhonon 1.3, with our own scripts for the force constants", "known_error": "In our test of r²SCAN near 300 K on 7 crystals with such strongly damped phonons, it was typically a factor of 1.4 from the measured value, and mostly too low. None of those was a metal or a magnet, or held hydrogen."}, "notes": ["The crystal is taken as perfectly ordered, and any mixing of its elements on one kind of site, as in a solid solution, would usually lower the conductivity, and greatly if their masses differ widely.", "The conductivity is a mean over directions, for the perfect lattice as it is at 0 K, whether or not that survives to this temperature.", "The force constants were fitted to the forces in 128 randomly displaced supercells, with Born charges found by perturbation theory with PBEsol, on the crystal as relaxed in that.", "The forces are those of the antiferromagnetic state that was calculated, at 0 K. Heat that the spins carry is left out, and so is their scattering of phonons. That scattering would lower the lattice's part, above all where the spins are disordered. In our test at 300 K, MnF₂, MnO and MnTe, and NiO and Fe₂O₃ with a U, came out at 0.7 to 1.4 times their measured conductivities, but Cr₂O₃ at 3.4 times.", "The strongest bonds set the cubic forces' share, which says little of a loosely held atom.", "The carriers' medians are weighted by the heat that each mode carries, and that of the free path needn't be the product of the other two. These medians follow whichever modes still carry the heat, so more scattering can raise them.", "Branches are counted from the lowest at each wavevector.", "The phonons' mesh has 990 wavevectors, and a listed mode's share of the heat is that of all its equivalent wavevectors together. The modes nearest Γ also stand for the longer waves that the mesh misses, so their shares, and those of the lowest frequencies, depend on the mesh. The four-phonon rates are sampled at random, so the lifetime and share of a mode that is scattered mostly that way can be far off.", "Tunnelling between branches is in the conductivity, and is left out of the shares of the heat and of the medians.", "An element's sites are numbered in the order in which the structure lists them.", "The heat capacity and the diffusivity too are the vibrations' alone.", "Wavevectors q are in the reciprocal axes of the conventional cell.", "The values leave out spin–orbit coupling.", "The remaining notes are on the crystal's structure and ground state.", "The gap in r²SCAN is typically 20 to 30% too narrow, by our tests.", "r²SCAN can choose the wrong magnetic order, or give one to a crystal that really has none."], "caution": "Some of these results are doubtful; see the notes after them.", "values": {"conductivity_W_per_m_K": 2.9, "conductivity_by_axis_W_per_m_K": {"a": 3.1, "b": 2.6, "c": 2.9}, "isotopically_pure_conductivity_W_per_m_K": 2.9, "conductivity_in_100_nm_grains_W_per_m_K": 2.3, "conductivity_by_axis_within_one_100_nm_grain_W_per_m_K": {"a": 2.6, "b": 2.1, "c": 2.3}, "frequency_below_which_heat_is_carried_in_100_nm_grains_cm-1": {"50%": 55, "90%": 345}, "percent_of_heat_by_the_lowest_three_branches_in_100_nm_grains": 66, "lattice_thermal_diffusivity_mm2_per_s": 1.2, "isochoric_heat_capacity_MJ_per_m3_K": 2.33, "heat_carriers": {"median_free_path_nm": 15, "median_speed_km_per_s": 2.5, "median_lifetime_ps": 5.9, "percent_of_heat_capacity_that_carries_half_the_heat": 1.3}, "frequency_below_which_heat_is_carried_cm-1": {"50%": 45, "90%": 247}, "percent_of_heat_by_frequency_cm-1": {"0 to 50": 54, "50 to 100": 24, "100 to 150": 8, "150 to 200": 2, "200 to 250": 1, "250 to 300": 1, "300 to 350": 1, "350 to 400": 1, "400 to 450": 1, "450 to 500": 1, "over 500": 5}, "percent_of_heat_by_branch": {"1": 32, "2": 28, "3": 13, "4": 4, "5": 2, "6": 2, "7 to 33": 19}, "modes_that_carry_the_most_heat": [{"branch": 2, "at": "q = (0, 1/5, 0)", "equivalent_wavevectors": 2, "frequency_cm-1": 18, "speed_km_per_s": 2.6, "lifetime_ps": 76, "percent_of_heat": 2.2}, {"branch": 2, "at": "q = (0, 1/5, 1/11)", "equivalent_wavevectors": 4, "frequency_cm-1": 21, "speed_km_per_s": 3.4, "lifetime_ps": 30, "percent_of_heat": 2.1}, {"branch": 2, "at": "q = (0, 0, 1/11)", "equivalent_wavevectors": 2, "frequency_cm-1": 14, "speed_km_per_s": 2.9, "lifetime_ps": 79, "percent_of_heat": 2.0}, {"branch": 2, "at": "q = (1/9, 0, 0)", "equivalent_wavevectors": 2, "frequency_cm-1": 14, "speed_km_per_s": 2.8, "lifetime_ps": 78, "percent_of_heat": 1.8}, {"branch": 1, "at": "q = (0, 1/5, 1/11)", "equivalent_wavevectors": 4, "frequency_cm-1": 16, "speed_km_per_s": 2.6, "lifetime_ps": 40, "percent_of_heat": 1.8}, {"branch": 3, "at": "q = (0, 0, 1/11)", "equivalent_wavevectors": 2, "frequency_cm-1": 26, "speed_km_per_s": 4.6, "lifetime_ps": 24, "percent_of_heat": 1.6}, {"branch": 1, "at": "q = (1/9, 0, 0)", "equivalent_wavevectors": 2, "frequency_cm-1": 13, "speed_km_per_s": 2.6, "lifetime_ps": 68, "percent_of_heat": 1.4}, {"branch": 2, "at": "q = (1/9, 0, −1/11)", "equivalent_wavevectors": 2, "frequency_cm-1": 18, "speed_km_per_s": 2.7, "lifetime_ps": 51, "percent_of_heat": 1.1}], "heat_capacity_weighted_anharmonic_linewidth_percent_of_frequency": 5.5, "cubic_forces_at_classical_thermal_displacements_percent_of_harmonic": 21, "four_phonon_percent_of_heat_carrying_phonons_scattering": 17, "tunnelling_percent_of_conductivity": 16}, "structure": {"cell": {"a": 6.945, "b": 9.613, "c": 5.563, "beta": 100.14}, "sites": [["Gd", "4g", 0, 0.3085, 0], ["Hf", "4i", 0.2558, 0, 0.3999], ["O", "2c", 0, 0, 0.5], ["O", "4i", 0.4417, 0, 0.7254], ["O", "8j", 0.2316, 0.1703, 0.202]], "relaxed_in": "r²SCAN", "starting_structure": "a calculated one from the Alexandria database"}, "ground_state": {"method": "r²SCAN", "program": "dft", "energy_above_hull_meV_per_atom": 117, "magnetic_order": "antiferromagnetic"}, "notes_on_the_results": {"notes": ["The conductivity would be 20% higher without four-phonon scattering, and 1% lower in the relaxation-time approximation.", "Our own correction for the longest sound waves, which phono3py's mesh samples poorly, gives 9% of the conductivity.", "The grains' walls are taken to scatter every phonon. The conductivity in grains includes 0.45 W/(m K) of tunnelling, which was calculated again with the walls' scattering added to the modes' widths. The values by axis within one grain include tunnelling.", "Tunnelling isn't calculated again for the mean values without four-phonon scattering and with one isotope of each element, but is held at 0.45 W/(m K).", "By the fitted force constants, the lowest optical mode at Γ is 66 cm⁻¹, moving the atoms mostly along b, with 57% of its kinetic energy on Hf and 39% on O (39% on O3); and the lowest mode of the waves that double the cell, at q = (1/2, 1/2, 0), is 30 cm⁻¹, with 45% of its kinetic energy on Hf, 44% on Gd and 11% on O. Under 40 cm⁻¹ the fit can be off by tens of cm⁻¹, and can hide a weak instability. A mode can be low because its atoms are heavy, so these shares needn't show which atom is held most loosely.", "At 600 K its phonons are strongly damped. Heat then also shifts their frequencies, which is left out, and can change the value by a third or more.", "A separate calculation of its harmonic spectrum, by frozen waves, found no imaginary mode at its own wavevectors.", "The remaining notes are on the crystal's structure and ground state.", "The crystal lies 117 meV per atom above another structure of this formula, one from the Materials Project in space group Fd-3m."]}, "run_times": {"this_property": ["Drawing of randomly displaced supercells: 2 s on 4 vCPUs (AMD EPYC).", "r²SCAN single point, 106 runs (spin-polarised): from 12 s (44 atoms, 4 k-points) to 40 s (55 atoms, 9 k-points) on 16 vCPUs (AMD EPYC), summing to 38 min.", "r²SCAN single point, 26 runs (spin-polarised): from 34 s (33 atoms, 4 k-points) to 48 s (55 atoms, 2 k-points) on 4 vCPUs (AMD EPYC), summing to 17 min.", "PBEsol single point, 2 runs (11 atoms, spin-polarised): 19 s (48 k-points) and 53 s (240 k-points) on 4 vCPUs (AMD EPYC).", "PBEsol relaxation (11 atoms, 48 k-points, spin-polarised, 6 steps): 27 s on 4 vCPUs (AMD EPYC).", "PBEsol single point with band energies, 2 runs (11 atoms, 240 k-points, spin-polarised): 16 s (bands at 10 k-points) and 22 s (bands at 104 k-points) on 16 vCPUs (AMD EPYC).", "PBEsol DFPT permittivity and Born charges with their ground state (11 atoms, 48 k-points, further k-points of its own for the field's response, spin-polarised): 28 s on 16 vCPUs (AMD EPYC).", "phono3py and FourPhonon, phonon Boltzmann transport with three-phonon scattering and randomly sampled four-phonon processes, after a fit of force constants to given forces (11 atoms, 990 three-phonon q-points): 9.1 min on 16 vCPUs (AMD EPYC).", "Together these used 14 vCPU-hours."]}}